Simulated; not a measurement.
{"formula": "K2CaZrSe4", "space_group": "P2/m", "property": "electric field gradients and quadrupole couplings", "method": {"name": "r²SCAN+rVV10", "program": "dft", "known_error": "In our tests on 74 crystals, 83 quadrupole couplings of various elements lay typically 10% from the measured ones, and within 25% four times in five, though small ones can be far off."}, "notes": ["The gradients are for atoms at rest. Vzz is the tensor's principal value of largest size. A coupling is the size of eQVzz/h, for the isotope's tabulated quadrupole moment Q (Stone, IAEA, INDC(NDS)-0833, 2021). A site's number counts its element's sites in the structure's order."], "caution": "The crystal's structure or ground state is in some doubt; see the notes after the results.", "structure": {"cell": {"a": 7.179, "b": 4.081, "c": 7.855, "beta": 107.04}, "sites": [["K", "1a", 0, 0, 0], ["K", "1e", 0.5, 0.5, 0], ["Ca", "1f", 0, 0.5, 0.5], ["Zr", "1g", 0.5, 0, 0.5], ["Se", "2m", 0.2588, 0, 0.7048], ["Se", "2n", 0.2838, 0.5, 0.2986]], "relaxed_in": "r²SCAN+rVV10", "starting_structure": "a calculated one from the Alexandria database"}, "values": {"sites": {"K1": {"Vzz_1e21_V_per_m2": -1.3, "asymmetry": 0.58, "Vzz_axis": "at 48° to its shortest bond (to Se)", "isotope": "39K", "quadrupole_coupling_size_MHz": 1.89, "highest_NQR_line_MHz": 0.998}, "K2": {"Vzz_1e21_V_per_m2": -1.93, "asymmetry": 0.24, "Vzz_axis": "at 47° to its shortest bond (to Se)", "isotope": "39K", "quadrupole_coupling_size_MHz": 2.82, "highest_NQR_line_MHz": 1.42}, "Ca": {"Vzz_1e21_V_per_m2": 0.91, "asymmetry": 0.57, "isotope": "43Ca", "quadrupole_coupling_size_MHz": 0.9, "highest_NQR_line_MHz": 0.186}, "Zr": {"Vzz_1e21_V_per_m2": -6.49, "asymmetry": 0.2, "isotope": "91Zr", "quadrupole_coupling_size_MHz": 27.6, "highest_NQR_line_MHz": 8.23}, "Se1": {"Vzz_1e21_V_per_m2": 5.28, "asymmetry": 0.57}, "Se2": {"Vzz_1e21_V_per_m2": -9.92, "asymmetry": 0.36}}}, "ground_state": {"method": "r²SCAN+rVV10", "program": "dft", "energy_above_hull_meV_per_atom": 22, "magnetic_order": "none"}, "notes_on_the_results": {"notes": ["The remaining notes are on the crystal's structure and ground state.", "The crystal lies 22 meV per atom above another structure of this formula, one from our own calculations in space group C2/c.", "At its size, the gap in r²SCAN+rVV10 is typically 20 to 40% too narrow, by our tests, and can be under half the real one."]}, "run_times": {"this_property": ["r²SCAN+rVV10 single point with electric field gradients (8 atoms, 168 k-points): 27 s on 4 vCPUs (Intel Xeon)."]}}